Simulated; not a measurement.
{"formula": "SrO", "space_group": "Fm-3m", "property": "the gap in a hybrid made for molecules, with unscreened exchange at long range", "method": {"name": "a long-range corrected hybrid, starting from the crystal as relaxed in r²SCAN", "program": "dft", "settings": {"hybrid": "LC-wPBE"}, "run_in": "LC-ωPBE", "as_run": ["The DFT code calculated the crystal as relaxed in r²SCAN, with no atom moved, in LC-ωPBE, which has no exact exchange at short range and 100% at long range, on PBE."], "in_general": "CAM-B3LYP (Yanai et al., 2004) and LC-ωPBE (Vydrov and Scuseria, 2006) lack a crystal's screening. Spin–orbit coupling and zero-point motion are left out. Allowing for those, in our tests CAM-B3LYP's gaps were 1 to 3 eV too wide in semiconductors and main-group oxides, and LC-ωPBE's 4 to 5, reaching 5 and 7 with partly filled d shells. CAM-B3LYP was within about 1 eV in alkali halides and alkaline-earth fluorides. The DFT code gives the levels and the moments. Our own scripts find the band edges, taking levels between the k-mesh's points from a like hybrid of shorter range."}, "notes": ["The DFT code calculated the crystal as relaxed in r²SCAN, with no atom moved, in LC-ωPBE, which has no exact exchange at short range and 100% at long range, on PBE."], "values": {"band_gap_by_LC-ωPBE_in_eV": 10.19}, "structure": {"cell": {"a": 5.16}, "sites": [["Sr", "4a", 0, 0, 0], ["O", "4b", 0.5, 0.5, 0.5]], "relaxed_in": "r²SCAN", "starting_structure": "a measured one from the Crystallography Open Database"}, "notes_on_the_results": {"notes": ["Band gap (LC-ωPBE): 10.19 eV, indirect, from Γ to X. The least direct gap is 10.35 eV, at X. r²SCAN's own gap is 3.80 eV, and its least direct gap is 3.88 eV."]}, "run_times": {"this_calculation": ["LC-ωPBE single point (2 atoms, 5×5×5 k-mesh): 2 s on 16 vCPUs (Intel Xeon).", "The DFT code, double-range-separated hybrid single point with band energies (2 atoms, 5×5×5 k-mesh, bands at 3 k-points): 3 s on 16 vCPUs (AMD EPYC).", "Together these used 80 vCPU-seconds."]}}